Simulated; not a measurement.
{"formula": "Mg2GeO4", "space_group": "Fd-3m", "property": "surface energy and band edges", "of": {"face": "(1 1 1)", "termination": "half a plane of Mg, with 4 O at 1.19 Å beneath it as cut"}, "method": {"name": "r²SCAN on a slab, with HSE06 for the band edges that are marked so", "program": "dft", "known_error": "In our tests on ten faces, ionisation energies were on average 0.4 eV off in HSE06 and 0.8 in r²SCAN, and up to 1.1 and 1.7 too low (MgO), and seven faces' affinities 0.3 and 0.4 eV off on average, and up to 0.9 and 1.2; the surface energy is untested."}, "notes": ["The band edges are the crystal's own, and leave out the face's states in the gap.", "The cut leaves half of one plane on each side, and a face that ends in a whole plane can have very different values.", "The cut breaks 30.6 Mg–O (2.06 Å) bonds per nm², for the two new faces together.", "The slab is bare and stoichiometric. A learned potential (PET-OMat) chose its cut and starting positions, from which r²SCAN relaxed it, with its middle held. A reconstruction may have been missed.", "The remaining notes are on the crystal's structure and ground state.", "The measured crystal that matches it was made under high pressure, and may be only metastable at normal pressure.", "The gap in r²SCAN is typically 20 to 30% too narrow, by our tests."], "caution": "Some of these results are doubtful; see the notes after them.", "structure": {"origin_choice": 2, "cell": {"a": 8.248}, "sites": [["Mg", "16c", 0, 0, 0], ["Ge", "8b", 0.375, 0.375, 0.375], ["O", "32e", 0.2502, 0.2502, 0.2502]], "relaxed_in": "r²SCAN", "starting_structure": "a measured one from the Crystallography Open Database", "slab": {"atoms": 140, "thickness_A": 23.8, "surface_cell": {"a": 5.83, "b": 10.1, "gamma": 90.0}}}, "values": {"surface_energy_J_per_m2": 2.16, "ionisation_energy_eV": 4.92, "electron_affinity_eV": 0.8, "ionisation_energy_hse06_eV": 5.67, "electron_affinity_hse06_eV": 0.45, "gap_at_face_eV": 3.21, "filled_surface_states_above_valence_top_eV": 0.23, "empty_surface_states_below_conduction_bottom_eV": 0.69, "tensile_surface_stress_averaged_over_directions_N_per_m": -4.1, "outer_atoms_move_out_from_slab_middle_A": {"Mg": {"least": -0.81, "greatest": -0.34}}}, "ground_state": {"method": "r²SCAN", "program": "dft", "energy_above_hull_meV_per_atom": 0, "magnetic_order": "none"}, "notes_on_the_results": {"notes": ["Relaxing moves Mg atoms by up to 1.1 Å, so the values are of a face that has rearranged, and may no longer end as it was cut.", "The remaining notes are on the crystal's structure and ground state.", "Learned potentials relaxed some other structures of this formula and put them higher, and DFT didn't calculate them, so one may still be lower."]}, "run_times": {"this_property": ["The learned potential PET-OMat, first guess at the structure, which DFT may not use (14 atoms): 8 s on 4 vCPUs (AMD EPYC).", "The learned potential PET-OMat, screening and relaxations of candidate slabs, 4 runs (at most 128 atoms): from 77 s (1 face) to 5.3 min (8 faces) on 16 vCPUs (AMD EPYC), summing to 11 min.", "r²SCAN relaxation in a fixed cell, 6 runs (cell with vacuum): from 47 s (42 atoms, 9 k-points, 5 steps) to 9.4 min (140 atoms, 6 k-points, 7 steps) on 16 vCPUs, summing to 21 min.", "r²SCAN single point, 9 runs (cell with vacuum): from 21 s (56 atoms, 12 k-points) to 14 min (112 atoms, 60 k-points) on 16 vCPUs, summing to 29 min.", "r²SCAN single point, 7 runs: from 7 s (14 atoms, 96 k-points) to 1.9 min (14 atoms, 1,620 k-points) on 4 vCPUs (AMD EPYC), summing to 4.0 min.", "r²SCAN single point with band energies, 3 runs (cell with vacuum): from 3.0 min (84 atoms, 12 k-points, bands at 22 k-points) to 8.5 min (140 atoms, 8 k-points, bands at 18 k-points) on 16 vCPUs, summing to 17 min.", "r²SCAN single point with band energies (14 atoms, 4×4×4 k-mesh, bands at 1 k-point): 4 s on 4 vCPUs (AMD EPYC).", "HSE06 single point, 4 runs: from 6 s (14 atoms, 4×4×4 k-mesh) to 62 min (84 atoms, 6 k-points, cell with vacuum) on 16 vCPUs (AMD EPYC), summing to 72 min.", "Together these used 40 vCPU-hours.", "These runs were for 4 cuts of its faces together."]}}